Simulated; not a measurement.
{"formula": "Ga5As3Se3", "space_group": "Pmm2", "property": "point defect", "of": {"defect": "As on Se's site", "site": ["Se", "2h", 0.5, 0.3454, 0.2768]}, "method": {"name": "HSE06 supercell at one k-point, with the atoms held where r²SCAN+rVV10 left them after a search in PBEsol, and corrected for its size", "program": "VASP 6.6.1, with our DFT code for the band gap and the permittivities, and pydefect 0.10.1 for the correction", "known_error": "This sort of defect wasn't checked systematically, but donors' levels deeper than 0.1 eV were 0.3 eV from measured ones on average, and anion vacancies' 0.5 eV; it binds localised holes less deeply than our study in r²SCAN, by up to 2 eV in the widest gaps."}, "notes": ["Only the nearest neighbours are listed, so longer bonds may be left out."], "caution": "Some of these results are doubtful; see the notes after them.", "values": {"host_band_gap_eV": 1.47, "stable_charges": [0, -1], "further_charges_may_be_stable": true, "transition_levels": [{"charges": "0/-1", "above_valence_band_eV": null, "below_conduction_band_eV": null}]}, "structure": {"cell": {"a": 3.932, "b": 11.768, "c": 5.62}, "sites": [["Ga", "1a", 0, 0, 0], ["Ga", "2g", 0, 0.3419, 0.0079], ["Ga", "2h", 0.5, 0.1695, 0.5033], ["As", "1c", 0.5, 0, 0.2541], ["As", "2g", 0, 0.1718, 0.7573], ["Se", "1b", 0, 0.5, 0.7553], ["Se", "2h", 0.5, 0.3454, 0.2768]], "relaxed_in": "r²SCAN+rVV10", "starting_structure": "a calculated one, made by putting other elements into a structure from the Materials Project or the Crystallography Open Database and relaxing it with the learned potential PET-OMat"}, "ground_state": {"method": "r²SCAN+rVV10", "program": "our DFT code", "energy_above_hull_meV_per_atom": 7, "magnetic_order": "none"}, "notes_on_the_results": {"notes": ["Charges from +1 to −1 were calculated, in a supercell of 55 atoms whose images lie 9.7 Å apart. There, at one mean-value k-point, away from Γ, VASP relaxed ten defect structures with PBEsol, and then, with r²SCAN+rVV10, the best at each charge that the defect held. A relaxation stops, often at its first step in the second functional, once it is predicted to gain under 4 meV more in the first or 8 meV in the second, and that gain is counted. One that runs out of steps may have up to 50 meV left. The size correction (after Kumagai and Oba) uses a static permittivity of 11.1 to 12.8 by axis. Of two sites it is on the one that is lowest at a charge of −1, by 0.91 eV in PBEsol. Its other charges were started only there, and on another site its levels may differ.", "VASP then ran HSE06 on three of the defect's structures and on the perfect cell, with the atoms held. Those are the states that were stable in r²SCAN or might become so, and the hybrid hasn't tested any other charge. The valence-band top is the perfect cell's highest level, moved by r²SCAN's step from its k-point to the true top, and the gap of 1.5 eV is HSE06's by our DFT code.", "As the Fermi level rises through the gap, the defect's charge goes from 0 to −1. (0/−1) isn't settled: at a charge of 0, the study in r²SCAN, with self-interaction taken out, traps its hole, and the hybrid binds it less than that study does, and by under 0.6 eV if at all, on a structure from that study. It isn't known whether the defect can turn positive.", "Counting from the valence-band top, the study from r²SCAN+rVV10's energies, in the same gap, has (0/−1) at 0.39 eV. That study's energy at a charge of 0 isn't plain r²SCAN's, whose self-interaction tends to spread a carrier. The trapped hole's energy is taken from its orbital, as calculated in the same structure without that carrier.", "At a charge of −1, it has 3 Ga at 2.40 to 2.43 Å, where Se had 3 Ga at 2.43 to 2.48 Å.", "With self-interaction taken out, the study in r²SCAN traps a hole 0.39 eV from the valence-band top, at a charge of 0. Methods can differ by half an eV or more on such a carrier, even on one structure.", "These further numbers aren't settled. A state at a charge of 0 isn't counted, since a carrier is bound less than in r²SCAN with its self-interaction taken out. If it is counted, then by HSE06's own states, at 0 and −1, (0/−1) lies 0.30 eV above the valence-band top.", "No starting structure put a second hole into the first one's distortion, so a state with two may lie lower than any here, which would deepen its level or add one.", "The remaining notes are on the crystal's structure and ground state.", "At its size, the gap in r²SCAN+rVV10 is typically 20 to 40% too narrow, by our tests, and can be under half the real one."]}, "run_times": {"this_property": ["Our DFT code, r²SCAN single point, 2 runs (11 atoms): 19 s (32 k-points) and 36 s (140 k-points) on 4 vCPUs (AMD EPYC).", "Our DFT code, r²SCAN single point with band energies (11 atoms, 100 k-points, bands at 118 k-points): 21 s on 16 vCPUs (AMD EPYC).", "Our DFT code, r²SCAN single point with band energies (11 atoms, 100 k-points, bands at 26 k-points): 25 s on 4 vCPUs (AMD EPYC).", "Our DFT code, HSE06 single point with band energies (11 atoms, 64 k-points, bands at 1 k-point): 3.2 min on 16 vCPUs (Intel Xeon).", "Our DFT code, r²SCAN single point with band energies (11 atoms, 72 k-points, bands at 4 k-points): 24 s on 4 vCPUs (Intel Xeon).", "Our DFT code, r²SCAN DFPT Γ-point phonons, permittivity and Born charges with their ground state (11 atoms, 100 k-points, further k-points of its own for the field's response): 3.0 min on 16 vCPUs (Intel Xeon).", "pydefect, finite-size charge corrections, 15 runs: 2 s each on 4 vCPUs, summing to 30 s.", "Its runs, timed or not, include those on the perfect crystal, and the semilocal search for the defect's structures."]}}